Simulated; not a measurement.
{"formula": "BaNiO3", "space_group": "P6_3/mmc", "property": "relaxed structure and formation energy", "method": {"name": "r²SCAN", "program": "dft", "known_error": "On oxides and halides in our tests, it missed measured formation enthalpies by 0.07 eV per atom and volumes by 1% on average. Its competing phases and elements may have used any of our builds. Put on one zero, their energies agreed within 0.13 meV per atom in nine of ten, but about one magnetic run in fifty ended in another state."}, "notes": ["A learned potential took the relaxation's first steps, and DFT finished it. No distortion of lower symmetry was looked for, except any that an order of spins or orbitals brings, so the crystal may be unstable against one.", "The hull is built from a list of measured and predicted phases of these elements, in the same method. Most of those were relaxed by a learned potential and then loosely by DFT, which in a few left the potential's cell as it was.", "In our tests the cohesive energies of 22 transition metals missed by 0.4 eV per atom on average, and a compound carries its elements' errors in proportion.", "The formation energy is relative to bcc Ba, ferromagnetic fcc Ni and O₂ molecules.", "The gap in r²SCAN is typically 20 to 30% too narrow, by our tests."], "structure": {"cell": {"a": 5.65, "c": 4.779}, "sites": [["Ba", "2c", "1/3", "2/3", 0.25], ["Ni", "2a", 0, 0, 0], ["O", "6h", 0.8533, 0.7066, 0.25]], "relaxed_in": "r²SCAN", "before_relaxation": {"source": "a measured one from the Crystallography Open Database", "space_group": "P6_3/mmc", "cell": {"a": 5.629, "c": 4.811}, "sites": [["Ba", "2c", "1/3", "2/3", 0.25], ["Ni", "2a", 0, 0, 0], ["O", "6h", 0.8538, 0.7076, 0.25]]}}, "values": {"formation_energy_eV_per_atom": -1.958, "energy_above_hull_meV_per_atom": 0, "cohesive_energy_eV_per_atom": 5.0, "band_gap_eV": 1.66, "gap_is_direct": false, "least_direct_gap_eV": 1.73, "density_g_per_cm3": 6.13, "volume_Å3_per_atom": 13.21, "magnetic_order": "none", "dimensions_of_bonding": 3, "is_polar": false, "nearest_neighbours_Å": {"Ni–O": 1.87, "Ba–O": 2.83}, "neighbours": {"Ba": "12 O (6 at 2.83 and 6 at 3.01 Å) [BaO₁₂ anticuboctahedron]", "Ni": "6 O at 1.87 Å [NiO₆ octahedron, angles 83 to 97°]", "O": "2 Ni at 1.87 Å (80° apart) and 4 Ba (2 at 2.83 and 2 at 3.01 Å)"}, "shortest_distances_of_other_pairs_Å": {"Ni–Ni": 2.39, "Ba–Ni": 3.47}, "lowest_mixture_of_other_formulas": [{"formula": "Ba6Ni5O15", "space_group": "R32", "share_of_atoms": 0.821, "formation_energy_eV_per_atom": -2.025, "structure_is_from": "the Materials Project"}, {"formula": "BaNi4O8", "space_group": "R-3m", "share_of_atoms": 0.137, "formation_energy_eV_per_atom": -1.374, "structure_is_from": "the Materials Project"}, {"formula": "O2", "space_group": "C2/m", "share_of_atoms": 0.042, "formation_energy_eV_per_atom": -0.028, "structure_is_from": "the Materials Project"}], "energy_above_that_mixture_meV_per_atom": -106}, "measured": ["Measured at an unlisted temperature: a = 5.629 Å and c = 4.811 Å (Takeda et al., Acta Crystallographica B 32, 2464, 1976; COD 2106603). The relaxed volume is 0.1% larger. In the measured cell, the relaxed fractional coordinates put every atom within 0.01 Å of its measured place.", "Measurements find no magnetic order, down to 1.8 K, by magnetisation measurements, on crystals annealed in oxygen (Jin et al., arXiv:2306.05488, 2023).", "Measured: volume 13.20 Å³/atom (diffraction)."], "notes_on_the_results": {"notes": ["Through its 12 O, Ba shares faces with 8 Ba and 6 Ni, and corners with 6 Ba and 6 Ni. Through its 6 O, Ni shares faces with 6 Ba and 2 Ni, and corners with 6 Ba.", "Learned potentials relaxed some other structures of this formula and put them higher, and DFT didn't calculate them. The nearest is in space group R-3m, and is estimated to lie about 75 meV per atom higher.", "The relaxed crystal is itself among the listed phases, one from the Materials Project, and the Materials Project or the COD lists a sample in its space group.", "No moments survive from a start with parallel spins.", "The band gap is indirect, from Γ to a point near k = (0.5, 0, 0.36). The least direct gap lies at Γ. Here k is in the reciprocal axes of the conventional cell."]}, "run_times": {"relaxation_and_ground_state": ["r²SCAN single point, 2 runs (10 atoms): 9 s (80 k-points, spin-polarised) and 11 s (392 k-points) on 4 vCPUs (AMD EPYC).", "r²SCAN relaxation (10 atoms, 80 k-points, 4 steps): 8 s on 4 vCPUs (AMD EPYC).", "r²SCAN single point with band energies, 2 runs (10 atoms, 80 k-points): 7 s (bands at 12 k-points) and 13 s (bands at 69 k-points) on 4 vCPUs (AMD EPYC).", "Together these used 3.2 vCPU-minutes."]}}